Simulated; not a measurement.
{"material": "amorphous Ta₅₀Ti₂₉Al₂₁ oxide", "nominal_atomic_percent": {"Al": 6.68, "O": 68.2, "Ta": 15.9, "Ti": 9.22}, "how_its_cells_were_made": "The learned potential PET-MAD-S 1.6 cooled 6 melts of about 98 atoms (starting temperature 3900 to 4400 K) at 85 to 97 K/ps, with its pressure corrected to DFT's, to 45% of their starting temperature, and then to 300 K in a few ps. VASP, in r²SCAN+rVV10 without spin, then relaxed each glass's atoms and volume at 0 K. Springs kept the hot anions from pairing. So fast a quench leaves more disorder than a real glass has, and the composition may really crystallise or unmix.", "cell": "Number 6 of 6. One cell's values scatter about the glass's.", "atoms_in_the_cell": {"Al": 7, "O": 66, "Ta": 15, "Ti": 9}, "structure": {"method": "A learned potential's quench, last relaxed in r²SCAN+rVV10 by our DFT code.", "cubic_cell_side_angstrom": 10.823, "positions_angstrom": {"Al": [[7.25, 2.37, 4.44], [5.82, 5.88, 1.13], [9.8, 5.49, 7.64], [7.34, 2.35, 1.07], [7.49, 6.77, 7.67], [3.07, 7.48, 1.56], [7.44, 9.32, 9.11]], "O": [[1.84, 6.59, 5.1], [4.83, 7.4, 1.1], [5.24, 10.58, 1.77], [7.7, 10.27, 7.58], [1.09, 0.75, 6.4], [3.75, 1.67, 5.95], [2.48, 9.24, 1.3], [3.98, 10.77, 4.01], [0.1, 6.52, 8.58], [6.59, 0.91, 5.42], [3.99, 5.94, 8.86], [3.07, 7.83, 7.32], [0.72, 0.06, 0.01], [8.13, 1.06, 0.22], [6.13, 10.48, 9.69], [7.28, 8.64, 10.82], [0.34, 2.7, 4.52], [3.27, 8.21, 3.31], [5.7, 2.1, 0.29], [4.53, 6.45, 4.95], [2.56, 5.88, 2.25], [2.81, 4.16, 4.56], [9.31, 9.94, 9.76], [10.43, 4.13, 6.79], [10.62, 5.37, 4.61], [10.64, 4.88, 0.45], [7.37, 2.19, 2.77], [0.75, 0.03, 3.65], [4.64, 0.0, 7.66], [2.16, 0.33, 8.59], [1.59, 3.54, 2.23], [6.41, 5.69, 6.81], [10.27, 1.71, 1.73], [10.1, 8.43, 4.87], [1.91, 5.51, 7.23], [7.61, 6.13, 4.24], [6.07, 3.58, 4.89], [8.13, 3.75, 0.4], [3.7, 0.69, 10.6], [5.54, 4.86, 10.56], [4.74, 9.09, 5.9], [4.35, 2.52, 2.8], [2.02, 4.68, 9.66], [9.52, 7.03, 2.72], [2.22, 6.73, 0.07], [3.93, 2.64, 8.72], [2.0, 9.36, 5.09], [8.91, 6.47, 6.5], [5.25, 5.15, 2.67], [1.38, 8.51, 9.44], [9.55, 1.74, 7.95], [2.46, 0.94, 2.14], [9.59, 0.39, 5.69], [8.49, 5.38, 8.87], [9.44, 9.67, 1.77], [7.57, 6.24, 1.04], [3.84, 8.96, 9.61], [6.64, 1.96, 8.26], [8.53, 2.55, 5.68], [9.67, 7.38, 10.82], [6.99, 8.51, 2.48], [6.19, 8.06, 8.2], [3.39, 3.96, 0.73], [10.75, 9.18, 7.41], [1.61, 3.01, 6.87], [8.53, 7.95, 8.48]], "Ta": [[0.11, 9.87, 5.71], [8.9, 5.33, 10.77], [2.34, 10.18, 10.15], [2.23, 6.59, 8.82], [3.22, 7.75, 5.28], [7.92, 1.19, 7.13], [2.46, 10.04, 3.17], [1.31, 4.75, 5.64], [10.27, 8.35, 9.16], [9.69, 0.17, 0.56], [4.86, 0.19, 5.69], [6.12, 5.41, 5.02], [0.86, 1.92, 2.85], [10.57, 2.15, 6.34], [3.57, 4.24, 2.81]], "Ti": [[8.59, 7.97, 1.58], [1.67, 4.98, 0.66], [4.4, 1.28, 1.44], [2.73, 1.73, 7.47], [4.04, 4.3, 9.76], [5.94, 8.97, 1.15], [9.42, 6.7, 4.57], [4.59, 8.88, 7.98], [5.37, 1.2, 9.41]]}}, "density": {"method": "The volume that VASP's r²SCAN+rVV10 gave after the learned potential's quench.", "known_error": "It was 4% from the measured density (root mean square) in 45 oxide glasses and dense films.", "g_per_cm3": 5.75}, "thermal_conductivity": {"method": "Calculated by the harmonic theory of Allen and Feldman, in r²SCAN+rVV10 without spin, by our plane-wave PAW DFT code. That relaxed the cell's atoms again at its volume, to 0.003 eV/Å, and found its force constants by perturbation theory, at 500 eV and Γ. They were interpolated to 4×4×4 wavevectors, with the long-ranged forces of the Born charges. A mode's diffusivity sums its couplings to the others by the heat flux, and we gave that sum's delta function a Gaussian's standard deviation of 1.2 meV, which is four spacings of the lower half of the modes. The modes have Bose–Einstein statistics, and the structure is frozen at every temperature. Anharmonicity, the long free paths of sound waves, any electrons' heat and a film's interfaces are left out.", "known_error": "It usually reads low, and it failed its check on films. For about 55 bulk oxide glasses at room temperature, it gave a median 0.8 of the measured value, and 0.65 to 1.1 for eight in ten. About a quarter of those were measured as diffusivities, which we multiplied by our own heat capacities. For 19 oxide and nitride films the median was 0.8 too, but that range was 0.5 to 1.6, and it predicted the changes between one laboratory's films no better than assuming none. In–Zn and In–Ga–Zn oxides read 0.45 to 0.75, and no oxide of Hf or Zr could be checked. Other temperatures are nearly unchecked, and the cold values can be much lower still, as Si₃N₄'s was at 100 K.", "at_300_k_w_per_m_k": 0.77, "along_x_y_and_z_at_300_k_w_per_m_k": [0.796, 0.776, 0.736], "by_temperature_w_per_m_k": {"100 K": 0.36, "150 K": 0.511, "200 K": 0.624, "250 K": 0.707, "300 K": 0.77, "400 K": 0.851, "500 K": 0.898, "600 K": 0.928}}, "dielectric_response": {"method": "Perturbation theory in r²SCAN+rVV10 by our DFT code, on a shifted 2×2×2 mesh, with the ions' part from the harmonic modes at Γ. One soft mode can dominate that part in a cell.", "known_error": "These weren't themselves checked against measurements. In 356 oxide cells both constants were a median 2% above those of a method in VASP, whose static constant erred by about 25% against measured oxides. That one was 1.6 to 1.8 times too high for five of nine films with much La or Zr, and only 0.4 to 0.6 of the four highest measured constants, those of Nb₂O₅, SrTa₂O₆, LaLuO₃ and a bismuth borate.", "electronic_dielectric_constant": 4.13, "static_dielectric_constant": 16.6, "mean_born_charges_e": {"Al": 3.28, "O": -2.35, "Ta": 5.94, "Ti": 4.76}}, "run_times": ["r²SCAN+rVV10 relaxation, perturbation theory with a field and Allen–Feldman sums in our DFT code (97 atoms): 451 s on 16 vCPUs (AMD EPYC)."]}